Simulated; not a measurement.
{"formula": "TiNI", "space_group": "Pmmn", "property": "point defect", "of": {"defect": "N on I's site"}, "method": {"name": "HSE06 supercell at one k-point, with the atoms held where r²SCAN+rVV10 left them after a search in PBEsol, and corrected for its size", "program": "VASP 6.6.1, with our DFT code for the band gap and the permittivities, and pydefect 0.10.1 for the correction", "known_error": "This sort of defect wasn't checked systematically, but donors' levels deeper than 0.1 eV were 0.3 eV from measured ones on average, and anion vacancies' 0.5 eV; those tests had no host whose gap r²SCAN closes."}, "notes": ["Charges from 0 to −2 were calculated, in a supercell of 48 atoms whose images lie 10.6 Å apart. There, at one mean-value k-point, away from Γ, VASP relaxed nine defect structures with PBEsol, and then, with r²SCAN+rVV10, the best at each charge that the defect held. A relaxation stops, often at its first step in the second functional, once it is predicted to gain under 4 meV more in the first or 8 meV in the second, and that gain is counted. One that runs out of steps may have up to 50 meV left. The size correction (after Kumagai and Oba) uses a static permittivity of 7 to 73 by axis, from our DFT code's perturbation theory with r²SCAN. That functional gives this crystal a direct gap of only 0.07 eV, so the permittivity is a rough one, from a coarse k-mesh that avoids the points of high symmetry.", "Only the nearest neighbours are listed, so longer bonds may be left out."], "caution": "Some of these results are doubtful; see the notes after them.", "structure": {"origin_choice": 2, "cell": {"a": 3.521, "b": 3.928, "c": 9.026}, "sites": [["Ti", "2a", 0.25, 0.25, 0.0777], ["N", "2b", 0.25, 0.75, 0.0342], ["I", "2b", 0.25, 0.75, 0.6796]], "relaxed_in": "r²SCAN+rVV10", "starting_structure": "a measured one from the Crystallography Open Database"}, "values": {"host_band_gap_eV": 0.55, "stable_charges": [0, -2], "further_charges_may_be_stable": true, "transition_levels": [{"charges": "0/-2", "above_valence_band_eV": 0.37, "below_conduction_band_eV": 0.18}]}, "ground_state": {"method": "r²SCAN+rVV10", "program": "our DFT code", "energy_above_hull_meV_per_atom": 0, "magnetic_order": "none"}, "notes_on_the_results": {"notes": ["VASP then ran HSE06 on two of the defect's structures and on the perfect cell, with the atoms held. Those are the states that were stable in r²SCAN or might become so, and the hybrid hasn't tested any other charge. The valence-band top is the perfect cell's highest level, moved by r²SCAN's step from its k-point to the true top, and the gap of 0.5 eV is HSE06's by our DFT code. Spin–orbit coupling is left out, and may narrow that gap by up to a few tenths of an eV.", "As the Fermi level rises through the gap, the defect's charge goes from 0 to −2. (0/−2) lies 0.37 eV above the valence-band top and 0.18 eV below the conduction-band bottom. It takes more than one electron at once, and there the charge −1 lies at most 0.18 eV higher (which is what a free electron adds to the charge of 0), so the size of any negative U isn't known. No positive state was found to be stable in the gap.", "Counting from the valence-band top, the study from r²SCAN+rVV10's energies, in the same gap, has (0/−2) at 0.28 eV.", "At a charge of −2, it has 2 Ti at 1.82 Å and 1 N at 2.58 Å, where I had 2 Ti at 2.81 Å and 1 N at 3.20 Å, and lies 0.9 Å off the site. At a charge of 0, it has 1 N at 1.48 Å and 2 Ti at 1.99 Å, where I had 2 Ti at 2.81 Å and 1 N at 3.20 Å, and lies 1.9 Å off the site.", "At a charge of −2, HSE06 leaves a force of 0.7 eV/Å, net of any in the perfect cell, on an atom, so that state might gain up to some tenths of an eV by relaxing.", "No run was made at a positive charge, since the search stops where PBEsol shows no level of the defect's own for more holes, so such a state isn't ruled out. That near the conduction-band bottom, and at so high a charge, (0/−2) may not lie in the gap at all, given the error of the correction for the cell's size.", "The remaining notes are on the crystal's structure and ground state.", "In r²SCAN+rVV10, a gap as narrow as this crystal's is often half the real one, or less."]}, "run_times": {"this_property": ["Our DFT code, r²SCAN single point, 2 runs (6 atoms): 8 s (80 k-points) and 13 s (720 k-points) on 4 vCPUs (AMD EPYC).", "Our DFT code, r²SCAN single point with band energies (6 atoms, 336 k-points, bands at 303 k-points): 7 s on 16 vCPUs (AMD EPYC).", "Our DFT code, r²SCAN single point with band energies, 2 runs (6 atoms, 336 k-points): 9 s (bands at 4 k-points) and 14 s (bands at 15 k-points) on 4 vCPUs (AMD EPYC).", "Our DFT code, HSE06 single point with band energies, 2 runs (6 atoms, 120 k-points): 52 s (bands at 2 k-points) and 69 s (bands at 4 k-points) on 16 vCPUs (AMD EPYC).", "Our DFT code, HSE06 single point (6 atoms, 120 k-points): 35 s on 16 vCPUs (AMD EPYC).", "Our DFT code, r²SCAN single point with band energies (6 atoms, 160 k-points, bands at 4 k-points): 9 s on 4 vCPUs (AMD EPYC).", "Our DFT code, r²SCAN DFPT permittivity and Born charges with their ground state (6 atoms, 64 k-points): 3.2 min on 4 vCPUs (AMD EPYC).", "Our DFT code, r²SCAN DFPT Γ-point phonons with their ground state (6 atoms, 64 k-points): 6.9 min on 4 vCPUs (AMD EPYC).", "pydefect, finite-size charge corrections, 11 runs: 2 to 8 s each on 4 vCPUs, summing to 36 s.", "Its runs, timed or not, include those on the perfect crystal, and the semilocal search for the defect's structures."]}}